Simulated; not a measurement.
{"subject": "A step of wet etching: the Si–O bond of Si(OH)₃–OSi(OH)₃, attacked in water by H₃PO₄, with no further water molecules", "context": "The cluster is a free molecule that stands for one site of SiO₂, with no lattice to hold it. The etchant is met in hot phosphoric acid. Clusters and etchants are crossed systematically, so this needn't be a workable etch, and one step's rate isn't a film's etch rate.", "cluster_smiles": "O[Si](O)(O)[O:2][Si:1](O)(O)O", "etchant_smiles": "[OH:3]P(O)(O)=O", "numbered_atoms": "1 is the centre, 2 leaves it, and 3 or an atom like it attacks. Protons on N, O, S and halogens are free to move, so the names are of the starting forms.", "total_charge": 0, "method": {"search": "A learned potential (OrbMol-v2), with a correction for the solvent that we fitted to DFT, searched at random for the complexes, intermediates and saddles, with protons passing directly or by way of the other molecules. It kept only paths on which the named etchant breaks the named bond, though a water may bind the centre too, and which leave the cluster's other bonds whole. So an attack by another of the molecules, on another bond or on a capping group may be faster. Most of that search ran on a quicker network that we taught to copy the potential, which then refined the lowest. All structures are closed shells, so no path by way of radicals, or of the solid's own electrons and holes, was searched.", "structures_and_vibrations": "B3LYP-D4 in PySCF, in a C-PCM continuum of water with SMD's radii (but at least 2 Å for metals), then converged the lowest candidates, followed each saddle downhill to both its ends by relaxations in short steps, and gave the vibrations, by differences of its forces. Its basis is def2-SVP on H to F, and def2-TZVP on heavier atoms without the main groups' f functions, with diffuse functions on N, chalcogens and halogens. Every structure, vibration and energy here is from DFT or beyond. ", "energies": "Final energies are single points by PySCF, in the def2-TZVPD basis with density fitting, in SMD's continuum of water at 25 °C, with SMD18's radii for Br and I and at least 2 Å for each metal. Elements past Kr have def2's scalar-relativistic core potentials, and there is no other relativity, no spin–orbit coupling and no counterpoise correction. The second continuum is C-PCM, with 1.2 times the van der Waals radii (1.32 Å for H, and at least 2.4 Å for metals) and no surface tensions. The values in a vacuum are on the same structures. There most ions with two or more negative charges don't bind their last electrons, which only the basis holds in. CCSD(T) is a composite estimate of its basis limit in a vacuum, with ωB97M-V's solvation energy added: Hartree–Fock in quadruple zeta, MP2's correlation extrapolated from triple and quadruple zeta (both by PySCF), and Psi4's DLPNO-CCSD(T) less its local MP2 in triple zeta, with its normal cut-offs, but for a tight one on pairs and looser ones on triples. The bases are jun-cc-pV(n+d)Z for H, B to F and Al to Cl, cc-pwCVnZ for the d block, and aug-cc-pwCVnZ less its highest diffuse shell for the heavier p block, with core potentials from Cu on. The d block's outer cores and the heavier p block's d shells are correlated, and other cores are frozen. On 14 small reactions of ours, the local approximation was 0.014 eV (0.6% of their mean size) from canonical CCSD(T) on average, and at most 0.04 eV (3%), and bound every complex a little too weakly.", "charges_and_bond_orders": "Charges, Wiberg's bond orders (both in intrinsic atomic orbitals) and frontier levels are ωB97M-V's in SMD. Atoms are numbered by their lines in that point's own structure, and angles are in degrees.", "free_energies": "A free energy adds to each method's energy the zero-point and thermal terms of a rigid rotor and harmonic oscillator, with Grimme's free-rotor entropy for soft modes, at 1 mol/L. Each state is the lowest arrangement that was found for it, with no symmetry number or entropy of conformers, so values are for one bond. Changes of conformer and of hydrogen bonds, the moves of protons away from an intermediate's centre or within the reactants' and products' complexes, and a metal's uptake of water are all taken to be fast.", "barriers_and_rates": "The barrier is the largest rise in free energy along the path, from the separate reactants, their complex, or any intermediate that is reached before that rise's top. B3LYP-D4, with estimated thermal terms, judges which minima off the path are so reached. But where such a minimum seemed deep enough to raise the barrier, and its way in lay within about 30 kJ/mol of that top, ωB97M-V at 25 °C settles it for all methods. Every method's barrier is along the path that is lowest by ωB97M-V, which needn't be its own lowest. Rates are Eyring's, with no tunnelling or recrossing. The continuum is that of pure water at 25 °C at every temperature, which is a rough stand-in for a hot or concentrated bath, and its own entropy is counted in the energy. Bringing molecules together costs a gas's entropy here, so a barrier from the separate reactants probably grows too fast with temperature, by roughly 15 kJ/mol in 100 K, and these rates give no reliable activation energy."}, "known_errors": "These calculations missed their check against measurements, in every method. On 31 measured rates of molecules in water, ωB97M-V's barriers are 13 kJ/mol (17%) off on average, which is over a hundredfold in rate. It orders 49 of 53 clearly different pairs of molecules' rates rightly, but its differences are about as far off as the measured ones are large. Against 19 etch rates of Si, Ge and their compounds, each taken as one site's barrier, it's 27 kJ/mol (30%) off, and orders only 16 of 21 clear pairs rightly, so it doesn't predict selectivities. Its 22 activation energies are 30 kJ/mol (51%) too low on average. No molecule tested an oxidation, fluoride's attack on Si, or any bond of Si or Ge but Si–O, and nothing tested HfO₂, ZrO₂, a low-k film or any III–V compound but AlN. For Si–O bonds, ωB97M-V's barriers are 13 kJ/mol (19%) too high on average for four methylsiloxanes with H₃O⁺ and OH⁻, but 30 (30%) too low against six etch rates of silica. In our own tests, three new searches in place of the one, with an earlier and less thorough way of following them up, moved 102 barriers by 4 kJ/mol (6%) on average, 13 of them by over 10, and by at most 26. Converging and vibrating the structures again in a triple-zeta basis on every atom moved 21 smaller cases' barriers by 1.2 kJ/mol (1.4%) on average, and by at most 4. The forces leave out the grid's response. Adding it, on a finer grid, moved 34 structures' free energies by 0.3 kJ/mol on average (0.4% of a typical barrier), and by at most 3.", "separate_reactants": {"about": "The zero of every level is the cluster alone at 1 mol/L, and the etchant together with its waters at 1 mol/L, each in the continuum.", "cluster": {"centre": "Si6", "centre's_charge": 1.98, "centre's_neighbours": [{"atoms": "Si6–O5", "group": "O(Si), which leaves", "length_ang": 1.624, "bond_order": 0.7, "charge": -1.03, "hydrogen_bonds_accepted": 0}, {"atoms": "Si6–O7", "group": "OH", "length_ang": 1.631, "bond_order": 0.75, "charge": -0.92, "hydrogen_bonds_accepted": 0, "angle_from_the_leaving_atom": 113}, {"atoms": "Si6–O8", "group": "OH", "length_ang": 1.633, "bond_order": 0.75, "charge": -0.92, "hydrogen_bonds_accepted": 0, "angle_from_the_leaving_atom": 106}, {"atoms": "Si6–O9", "group": "OH", "length_ang": 1.634, "bond_order": 0.76, "charge": -0.92, "hydrogen_bonds_accepted": 0, "angle_from_the_leaving_atom": 110}], "highest_filled_eV": -11.518, "lowest_empty_eV": 0.468}, "etchant_with_its_waters": {"molecules": "H₃PO₄", "highest_filled_eV": -11.412}}, "mechanism": "associative: the centre takes a new group, and the bond breaks afterwards", "lowest_path_found": [{"point": "the reactants' complex", "molecules": "Si₂H₆O₇ + H₃PO₄", "free_energy_at_25_C_kJ_per_mol": {"ωB97M-V": -3.7, "PBE0-D3(BJ)": -11.5, "r²SCAN-D4": -12.0, "LC-ωPBE-D3(BJ)": -4.9, "ωB97M-V in C-PCM": -10.3}, "energy_without_thermal_terms_by_ωB97M-V_kJ_per_mol": -69.6, "centre": "Si6", "centre's_charge": 1.97, "centre's_neighbours": [{"atoms": "Si6–O5", "group": "O(Si), which leaves", "length_ang": 1.628, "bond_order": 0.71, "charge": -1.02, "hydrogen_bonds_accepted": 0}, {"atoms": "Si6–O7", "group": "OH", "length_ang": 1.624, "bond_order": 0.77, "charge": -0.93, "hydrogen_bonds_accepted": 0, "angle_from_the_leaving_atom": 113}, {"atoms": "Si6–O8", "group": "OH", "length_ang": 1.655, "bond_order": 0.69, "charge": -0.87, "hydrogen_bonds_accepted": 1, "angle_from_the_leaving_atom": 109}, {"atoms": "Si6–O9", "group": "OH", "length_ang": 1.623, "bond_order": 0.78, "charge": -0.9, "hydrogen_bonds_accepted": 0, "angle_from_the_leaving_atom": 106}]}, {"point": "saddle 1", "what": "Between the two ends of its descents, Si6–O14 forms and H22 moves from O12 to O5.", "unstable_mode_per_cm": "332i", "that_mode_mostly_changes": ["O12–H22", "O5–H22"], "free_energy_at_25_C_kJ_per_mol": {"ωB97M-V": 76.0, "PBE0-D3(BJ)": 72.8, "r²SCAN-D4": 68.7, "LC-ωPBE-D3(BJ)": 72.7, "ωB97M-V in C-PCM": 68.0}, "energy_without_thermal_terms_by_ωB97M-V_kJ_per_mol": 17.4, "centre": "Si6", "centre's_charge": 1.89, "centre's_neighbours": [{"atoms": "Si6–O5", "group": "OH(Si), which leaves", "length_ang": 1.78, "bond_order": 0.49, "charge": -0.88, "hydrogen_bonds_accepted": 0}, {"atoms": "Si6–O7", "group": "OH", "length_ang": 1.671, "bond_order": 0.7, "charge": -0.89, "hydrogen_bonds_accepted": 1, "angle_from_the_leaving_atom": 111}, {"atoms": "Si6–O8", "group": "OH", "length_ang": 1.654, "bond_order": 0.75, "charge": -0.9, "hydrogen_bonds_accepted": 0, "angle_from_the_leaving_atom": 123}, {"atoms": "Si6–O9", "group": "OH", "length_ang": 1.711, "bond_order": 0.62, "charge": -0.92, "hydrogen_bonds_accepted": 0, "angle_from_the_leaving_atom": 87}, {"atoms": "Si6–O14", "group": "O(P)", "length_ang": 1.846, "bond_order": 0.46, "charge": -0.98, "hydrogen_bonds_accepted": 0, "angle_from_the_leaving_atom": 86}], "other_changing_bonds": [{"atoms": "O5–H22", "length_ang": 1.122, "bond_order": 0.5}, {"atoms": "O12–H22", "length_ang": 1.335, "bond_order": 0.31}]}, {"point": "intermediate 1", "what": "an adduct", "molecules": "Si₂H₉PO₁₁", "free_energy_at_25_C_kJ_per_mol": {"ωB97M-V": 66.4, "PBE0-D3(BJ)": 65.7, "r²SCAN-D4": 63.5, "LC-ωPBE-D3(BJ)": 65.0, "ωB97M-V in C-PCM": 64.5}, "energy_without_thermal_terms_by_ωB97M-V_kJ_per_mol": 4.8, "centre": "Si6", "centre's_charge": 1.91, "centre's_neighbours": [{"atoms": "Si6–O5", "group": "OH(Si), which leaves", "length_ang": 2.061, "bond_order": 0.28, "charge": -0.83, "hydrogen_bonds_accepted": 0}, {"atoms": "Si6–O7", "group": "OH", "length_ang": 1.643, "bond_order": 0.76, "charge": -0.9, "hydrogen_bonds_accepted": 0, "angle_from_the_leaving_atom": 83}, {"atoms": "Si6–O8", "group": "OH", "length_ang": 1.71, "bond_order": 0.63, "charge": -0.88, "hydrogen_bonds_accepted": 1, "angle_from_the_leaving_atom": 173}, {"atoms": "Si6–O9", "group": "OH", "length_ang": 1.647, "bond_order": 0.75, "charge": -0.9, "hydrogen_bonds_accepted": 0, "angle_from_the_leaving_atom": 83}, {"atoms": "Si6–O13", "group": "O(P)", "length_ang": 1.687, "bond_order": 0.59, "charge": -0.97, "hydrogen_bonds_accepted": 0, "angle_from_the_leaving_atom": 80}], "imaginary_modes_counted_as_real_per_cm": ["44i"]}, {"point": "saddle 2", "what": "Between the two ends of its descents, Si6–O5 breaks.", "unstable_mode_per_cm": "66, which isn't imaginary", "that_mode_mostly_changes": ["O5–Si6"], "free_energy_at_25_C_kJ_per_mol": {"ωB97M-V": 68.4, "PBE0-D3(BJ)": 67.8, "r²SCAN-D4": 65.7, "LC-ωPBE-D3(BJ)": 67.2, "ωB97M-V in C-PCM": 66.5}, "energy_without_thermal_terms_by_ωB97M-V_kJ_per_mol": 4.7, "centre": "Si6", "centre's_charge": 1.91, "centre's_neighbours": [{"atoms": "Si6–O5", "group": "OH(Si), which leaves", "length_ang": 2.08, "bond_order": 0.27, "charge": -0.83, "hydrogen_bonds_accepted": 0}, {"atoms": "Si6–O7", "group": "OH", "length_ang": 1.642, "bond_order": 0.76, "charge": -0.9, "hydrogen_bonds_accepted": 0, "angle_from_the_leaving_atom": 83}, {"atoms": "Si6–O8", "group": "OH", "length_ang": 1.708, "bond_order": 0.63, "charge": -0.88, "hydrogen_bonds_accepted": 1, "angle_from_the_leaving_atom": 173}, {"atoms": "Si6–O9", "group": "OH", "length_ang": 1.646, "bond_order": 0.75, "charge": -0.9, "hydrogen_bonds_accepted": 0, "angle_from_the_leaving_atom": 82}, {"atoms": "Si6–O13", "group": "O(P)", "length_ang": 1.685, "bond_order": 0.59, "charge": -0.97, "hydrogen_bonds_accepted": 0, "angle_from_the_leaving_atom": 80}]}, {"point": "the products' complex", "molecules": "SiH₅PO₇ + SiH₄O₄", "free_energy_at_25_C_kJ_per_mol": {"ωB97M-V": 20.5, "PBE0-D3(BJ)": 12.4, "r²SCAN-D4": 14.2, "LC-ωPBE-D3(BJ)": 17.6, "ωB97M-V in C-PCM": 24.6}, "energy_without_thermal_terms_by_ωB97M-V_kJ_per_mol": -42.5, "centre": "Si6", "centre's_charge": 1.98, "centre's_neighbours": [{"atoms": "Si6–O5", "group": "OH(Si), which leaves", "length_ang": 3.893, "bond_order": 0, "charge": -0.92, "hydrogen_bonds_accepted": 0}, {"atoms": "Si6–O7", "group": "OH", "length_ang": 1.618, "bond_order": 0.78, "charge": -0.91, "hydrogen_bonds_accepted": 0}, {"atoms": "Si6–O8", "group": "OH", "length_ang": 1.621, "bond_order": 0.78, "charge": -0.9, "hydrogen_bonds_accepted": 0}, {"atoms": "Si6–O9", "group": "OH", "length_ang": 1.634, "bond_order": 0.73, "charge": -0.88, "hydrogen_bonds_accepted": 1}, {"atoms": "Si6–O10", "group": "O(P)", "length_ang": 1.646, "bond_order": 0.66, "charge": -0.98, "hydrogen_bonds_accepted": 0}]}], "barrier": {"at_25_C_kJ_per_mol": {"ωB97M-V": 79.7, "PBE0-D3(BJ)": 84.3, "r²SCAN-D4": 80.7, "LC-ωPBE-D3(BJ)": 77.7, "ωB97M-V in C-PCM": 78.3}, "range_over_the_methods_kJ_per_mol": 6.6, "that_range_as_percent_of_ωB97M-V's_barrier": 8, "by_ωB97M-V_it_runs": "from the reactants' complex to saddle 1", "its_parts_by_ωB97M-V_kJ_per_mol": {"energy_in_a_vacuum": 72.0, "the_continuum": 15.0, "zero_point_energy": -8.9, "thermal_enthalpy": -1.0, "minus_T_times_entropy": 2.6}, "the_same_rise_by_the_structures'_B3LYP-D4_kJ_per_mol": 102.6}, "rates": [{"celsius": 25, "barrier_by_ωB97M-V_kJ_per_mol": 79.7, "log10_of_the_rate_per_second_with_1_mol_per_L_of_etchant": {"ωB97M-V": -1.2, "PBE0-D3(BJ)": -2.0, "r²SCAN-D4": -1.3, "LC-ωPBE-D3(BJ)": -0.8, "ωB97M-V in C-PCM": -0.9}, "log10_of_the_dilute_rate_constant_from_the_separate_reactants_by_ωB97M-V_L_per_mol_s": -0.5}, {"celsius": 80, "barrier_by_ωB97M-V_kJ_per_mol": 87.1, "log10_of_the_rate_per_second_with_1_mol_per_L_of_etchant": {"ωB97M-V": 0.0, "PBE0-D3(BJ)": 0.3, "r²SCAN-D4": 0.9, "LC-ωPBE-D3(BJ)": 0.5, "ωB97M-V in C-PCM": 1.2}}, {"celsius": 160, "barrier_by_ωB97M-V_kJ_per_mol": 103.3, "log10_of_the_rate_per_second_with_1_mol_per_L_of_etchant": {"ωB97M-V": 0.5, "PBE0-D3(BJ)": 0.9, "r²SCAN-D4": 1.4, "LC-ωPBE-D3(BJ)": 0.9, "ωB97M-V in C-PCM": 1.5}}], "another_path": {"mechanism": "associative: the centre takes a new group, and the bond breaks afterwards", "points": ["the reactants' complex", {"point": "saddle 3", "what": "Between the two ends of its descents, Si6–O14 forms.", "unstable_mode_per_cm": "92i", "that_mode_mostly_changes": ["Si6–O14"], "free_energy_at_25_C_kJ_per_mol": {"ωB97M-V": 54.3, "PBE0-D3(BJ)": 53.8, "r²SCAN-D4": 51.0, "LC-ωPBE-D3(BJ)": 55.8, "ωB97M-V in C-PCM": 47.5}, "energy_without_thermal_terms_by_ωB97M-V_kJ_per_mol": -13.0, "centre": "Si6", "centre's_charge": 1.9, "centre's_neighbours": [{"atoms": "Si6–O5", "group": "O(Si), which leaves", "length_ang": 1.651, "bond_order": 0.66, "charge": -1.02, "hydrogen_bonds_accepted": 0}, {"atoms": "Si6–O7", "group": "OH", "length_ang": 1.647, "bond_order": 0.75, "charge": -0.9, "hydrogen_bonds_accepted": 0, "angle_from_the_leaving_atom": 118}, {"atoms": "Si6–O8", "group": "OH", "length_ang": 1.705, "bond_order": 0.64, "charge": -0.92, "hydrogen_bonds_accepted": 1, "angle_from_the_leaving_atom": 94}, {"atoms": "Si6–O9", "group": "OH", "length_ang": 1.678, "bond_order": 0.68, "charge": -0.87, "hydrogen_bonds_accepted": 1, "angle_from_the_leaving_atom": 118}, {"atoms": "Si6–O14", "group": "O(P)", "length_ang": 2.114, "bond_order": 0.29, "charge": -0.98, "hydrogen_bonds_accepted": 0, "angle_from_the_leaving_atom": 83}]}, {"point": "intermediate 2", "what": "an adduct", "molecules": "Si₂H₉PO₁₁", "free_energy_at_25_C_kJ_per_mol": {"ωB97M-V": 52.9, "PBE0-D3(BJ)": 51.6, "r²SCAN-D4": 48.8, "LC-ωPBE-D3(BJ)": 53.2, "ωB97M-V in C-PCM": 45.8}, "energy_without_thermal_terms_by_ωB97M-V_kJ_per_mol": -14.4, "centre": "Si6", "centre's_charge": 1.89, "centre's_neighbours": [{"atoms": "Si6–O5", "group": "O(Si), which leaves", "length_ang": 1.661, "bond_order": 0.65, "charge": -1.03, "hydrogen_bonds_accepted": 0}, {"atoms": "Si6–O7", "group": "OH", "length_ang": 1.687, "bond_order": 0.67, "charge": -0.87, "hydrogen_bonds_accepted": 1, "angle_from_the_leaving_atom": 119}, {"atoms": "Si6–O8", "group": "OH", "length_ang": 1.653, "bond_order": 0.74, "charge": -0.91, "hydrogen_bonds_accepted": 0, "angle_from_the_leaving_atom": 119}, {"atoms": "Si6–O9", "group": "OH", "length_ang": 1.723, "bond_order": 0.62, "charge": -0.92, "hydrogen_bonds_accepted": 1, "angle_from_the_leaving_atom": 93}, {"atoms": "Si6–O14", "group": "O(P)", "length_ang": 1.989, "bond_order": 0.35, "charge": -0.97, "hydrogen_bonds_accepted": 0, "angle_from_the_leaving_atom": 85}]}, {"point": "saddle 4", "what": "Between the two ends of its descents, Si6–O5 breaks and H22 moves from O12 to O5.", "unstable_mode_per_cm": "833i", "that_mode_mostly_changes": ["O5–H22", "O12–H22"], "free_energy_at_25_C_kJ_per_mol": {"ωB97M-V": 86.9, "PBE0-D3(BJ)": 81.5, "r²SCAN-D4": 76.9, "LC-ωPBE-D3(BJ)": 83.9, "ωB97M-V in C-PCM": 80.1}, "energy_without_thermal_terms_by_ωB97M-V_kJ_per_mol": 27.6, "centre": "Si6", "centre's_charge": 1.9, "centre's_neighbours": [{"atoms": "Si6–O5", "group": "O(Si), which leaves", "length_ang": 1.991, "bond_order": 0.36, "charge": -0.96, "hydrogen_bonds_accepted": 1}, {"atoms": "Si6–O7", "group": "OH", "length_ang": 1.654, "bond_order": 0.75, "charge": -0.91, "hydrogen_bonds_accepted": 0, "angle_from_the_leaving_atom": 86}, {"atoms": "Si6–O8", "group": "OH", "length_ang": 1.661, "bond_order": 0.71, "charge": -0.89, "hydrogen_bonds_accepted": 1, "angle_from_the_leaving_atom": 84}, {"atoms": "Si6–O9", "group": "OH", "length_ang": 1.691, "bond_order": 0.66, "charge": -0.94, "hydrogen_bonds_accepted": 0, "angle_from_the_leaving_atom": 178}, {"atoms": "Si6–O13", "group": "O(P)", "length_ang": 1.73, "bond_order": 0.56, "charge": -0.96, "hydrogen_bonds_accepted": 0, "angle_from_the_leaving_atom": 86}], "other_changing_bonds": [{"atoms": "O5–H22", "length_ang": 1.28, "bond_order": 0.35}, {"atoms": "O12–H22", "length_ang": 1.161, "bond_order": 0.47}]}, "the products' complex"], "barrier_at_25_C_kJ_per_mol": {"ωB97M-V": 90.6, "PBE0-D3(BJ)": 93.1, "r²SCAN-D4": 88.8, "LC-ωPBE-D3(BJ)": 88.8, "ωB97M-V in C-PCM": 90.4}}, "net_reaction": {"about": "That bond's reaction with the neutral reagent, between separate molecules in the continuum with no explicit water, each at 1 mol/L but for water, which is pure. Against eight measured equilibria, ωB97M-V's net reactions are 28 kJ/mol (109%) too favourable for the four in which HF replaces a borate's OH, and 6 (47%) off on average for the rest.", "smiles": "O=P(O)(O)O + O[Si](O)(O)O[Si](O)(O)O >> O=P(O)(O)O[Si](O)(O)O + O[Si](O)(O)O", "free_energy_at_25_C_kJ_per_mol": {"ωB97M-V": 7.5, "PBE0-D3(BJ)": 7.2, "r²SCAN-D4": 7.6, "LC-ωPBE-D3(BJ)": 7.4, "CCSD(T)": 7.5, "ωB97M-V in C-PCM": 6.6}, "energy_without_thermal_terms_by_ωB97M-V_kJ_per_mol": 7.2}, "other_saddles_or_held_points": {"about": "These are the structures' own B3LYP-D4 energies, with no thermal terms, above the reactants' complex. None is on the paths above.", "list": [{"between": ["intermediate 2", "intermediate 1"], "is_a_saddle": true, "energy_kJ_per_mol": 116.8, "changing_bonds_ang": ["O–H 1.11", "O–H 1.35"]}]}, "starts_in_the_search": 9841, "doubts": ["Some of these results are doubtful; see the notes after them."], "series": ["Si–OSi(OH)₃, with OH or F on the centre, in which what changes is the number of F groups on the centre", "Si(OH)–OSi(OH)₃, with OH or OSi(OH)₃ on the centre, in which what changes is the number of OSi(OH)₃ groups on the centre", "Si(OH)₃ bound to another Si through O, in which what changes is the group that leaves", "Si(OH)₃ bound to a glass's dopant through O, in which what changes is the group that leaves", "Si–OSi(OH)₃, with OH or CH₃ on the centre, in which what changes is the number of CH₃ groups on the centre", "M(OH)₃–OM(OH)₃, in which what changes is the element M", "M(OH)₃–OSi(OH)₃, in which what changes is the element M", "Si(OH)₃–OSi(OH)₃ with each etchant"], "structures_ang": {"the separate cluster": ["O -1.557 0.473 2.389", "Si -0.546 -0.387 1.442", "O -1.241 -1.705 0.764", "O 0.661 -0.760 2.476", "O -0.027 0.503 0.187", "Si 0.542 0.548 -1.333", "O -0.601 0.223 -2.450", "O 1.672 -0.627 -1.416", "O 1.112 2.045 -1.658", "H -2.380 0.815 2.008", "H -1.608 -2.391 1.341", "H 1.400 -1.299 2.157", "H -1.300 0.872 -2.620", "H 2.145 -0.771 -2.250", "H 1.728 2.463 -1.038"], "the reactants' complex": ["O -3.045 0.697 2.009", "Si -1.858 0.211 1.014", "O -1.966 0.888 -0.493", "O -1.910 -1.394 0.777", "O -0.474 0.695 1.723", "Si 1.150 0.615 1.649", "O 1.693 -0.910 1.518", "O 1.673 1.389 0.283", "O 1.683 1.314 3.014", "O 1.671 0.067 -2.028", "P 0.516 -0.996 -2.050", "O -0.807 -0.329 -2.558", "O 0.847 -1.916 -3.280", "O 0.359 -1.685 -0.736", "H -3.971 0.564 1.756", "H -1.885 1.851 -0.587", "H -1.182 -1.741 0.210", "H 1.355 -1.389 0.724", "H 1.414 2.313 0.131", "H 2.636 1.409 3.165", "H 1.729 0.601 -1.180", "H -1.311 0.160 -1.842", "H 1.682 -2.414 -3.220"], "saddle 1": ["O 2.213 0.676 -2.493", "Si 0.661 0.917 -2.084", "O 0.564 2.518 -1.826", "O -0.285 0.296 -3.250", "O 0.414 0.061 -0.642", "Si -1.115 -0.035 0.264", "O -1.062 0.894 1.653", "O -2.320 -1.103 -0.113", "O -1.707 1.179 -0.786", "O 1.558 -2.635 2.487", "P 1.072 -1.261 1.919", "O 2.086 -0.767 0.914", "O 0.910 -0.322 3.177", "O -0.300 -1.374 1.239", "H 2.497 -0.183 -2.838", "H -0.276 2.812 -1.435", "H -1.247 0.336 -3.129", "H -1.364 1.807 1.538", "H -2.265 -1.967 0.321", "H -2.620 1.078 -1.089", "H 1.059 -2.995 3.244", "H 1.302 -0.297 -0.057", "H 0.225 0.366 2.987"], "intermediate 1": ["O -0.402 0.367 -2.761", "Si -1.570 -0.085 -1.720", "O -2.212 1.110 -0.843", "O -2.814 -0.718 -2.550", "O -0.952 -1.287 -0.713", "Si 0.331 -1.061 0.883", "O 1.055 -2.378 0.218", "O 1.439 -0.682 2.130", "O -1.052 -1.243 1.759", "O 1.933 2.445 -0.517", "P 0.849 1.910 0.495", "O 1.491 1.877 1.922", "O 0.584 0.412 0.102", "O -0.372 2.735 0.367", "H 0.502 0.501 -2.438", "H -1.626 1.768 -0.395", "H -2.653 -1.394 -3.226", "H 1.863 -2.664 0.672", "H 1.465 -1.232 2.927", "H -0.950 -1.139 2.717", "H 2.808 2.020 -0.476", "H 1.602 0.923 2.247", "H -1.319 -2.183 -0.801"], "saddle 2": ["O -0.413 0.293 -2.750", "Si -1.597 -0.092 -1.700", "O -2.213 1.150 -0.871", "O -2.856 -0.716 -2.516", "O -1.016 -1.280 -0.657", "Si 0.343 -1.051 0.902", "O 1.033 -2.373 0.214", "O 1.490 -0.669 2.107", "O -1.015 -1.224 1.817", "O 1.940 2.409 -0.590", "P 0.869 1.910 0.454", "O 1.538 1.893 1.870", "O 0.575 0.409 0.094", "O -0.341 2.751 0.335", "H 0.492 0.422 -2.426", "H -1.614 1.798 -0.426", "H -2.708 -1.420 -3.165", "H 1.860 -2.657 0.632", "H 1.538 -1.212 2.907", "H -0.886 -1.121 2.772", "H 2.807 1.965 -0.564", "H 1.660 0.945 2.203", "H -1.486 -2.131 -0.643"], "the products' complex": ["O -0.528 -1.748 -0.605", "Si -1.895 -0.874 -0.902", "O -3.133 -1.773 -1.448", "O -2.141 -0.236 0.596", "O -1.691 0.252 -2.050", "Si 1.671 1.388 -0.451", "O 2.762 2.584 -0.478", "O 2.181 0.138 -1.347", "O 0.276 1.946 -1.092", "O 1.408 0.929 1.107", "P 1.114 -0.186 2.184", "O 1.216 -1.563 1.429", "O -0.386 0.034 2.599", "O 2.021 -0.120 3.339", "H -0.153 -2.291 -1.317", "H -3.457 -2.519 -0.920", "H -2.880 0.379 0.731", "H 3.616 2.485 -0.030", "H 1.684 -0.695 -1.357", "H -1.006 0.933 -1.860", "H -0.182 2.697 -0.680", "H 0.566 -1.706 0.684", "H -1.062 -0.051 1.867"], "saddle 3": ["O -0.591 1.865 1.434", "Si 0.351 0.647 2.023", "O 1.942 1.019 2.043", "O -0.203 0.343 3.523", "O 0.102 -0.565 0.981", "Si 0.801 -1.149 -0.396", "O 0.547 -2.730 -0.780", "O 2.371 -1.201 0.265", "O 1.110 -0.067 -1.641", "O -2.466 1.075 -0.270", "P -1.921 0.268 -1.487", "O -3.263 0.011 -2.257", "O -1.025 1.211 -2.366", "O -1.166 -0.982 -1.154", "H -0.747 2.675 1.944", "H 2.481 0.424 1.480", "H 0.330 -0.202 4.124", "H 1.280 -3.312 -0.526", "H 3.101 -1.445 -0.322", "H 2.004 0.308 -1.639", "H -1.781 1.426 0.376", "H -3.187 -0.515 -3.073", "H -0.073 0.895 -2.280"], "intermediate 2": ["O -1.560 1.500 2.036", "Si -0.174 0.634 2.047", "O 0.767 1.035 3.315", "O -0.424 -0.993 2.175", "O 0.557 0.789 0.614", "Si 0.096 1.038 -0.962", "O -1.185 0.133 -1.582", "O 1.176 1.739 -1.999", "O -0.847 2.420 -0.553", "O 1.819 -3.057 -1.668", "P 0.838 -2.040 -0.997", "O -0.625 -2.378 -1.442", "O 1.029 -2.421 0.498", "O 1.145 -0.609 -1.344", "H -1.673 2.000 1.198", "H 0.870 1.969 3.555", "H -0.700 -1.401 3.010", "H -2.057 0.545 -1.486", "H 1.058 2.696 -2.084", "H -1.360 2.833 -1.262", "H 1.900 -2.999 -2.637", "H -1.106 -1.504 -1.600", "H 0.457 -1.929 1.167"], "saddle 4": ["O -0.895 1.768 -2.683", "Si -0.604 0.358 -1.919", "O 1.006 0.044 -2.149", "O -1.589 -0.785 -2.534", "O -0.746 0.483 -0.296", "Si -0.778 -0.926 1.111", "O -1.977 -0.028 1.812", "O -0.935 -1.974 -0.168", "O -0.776 -2.158 2.270", "O 2.663 0.358 -0.101", "P 1.735 0.768 1.075", "O 0.837 1.959 0.735", "O 0.834 -0.420 1.478", "O 2.760 1.078 2.200", "H -1.808 2.077 -2.780", "H 1.371 -0.014 -3.046", "H -1.636 -1.557 -1.935", "H -2.233 0.770 1.328", "H -0.985 -2.906 0.095", "H -0.743 -1.871 3.192", "H 2.158 0.199 -0.959", "H -0.056 1.437 0.206", "H 2.399 1.342 3.067"]}, "notes_on_the_results": {"doubts": ["For saddle 2: the surface is so flat that the vibrations don't confirm it as a saddle."]}, "run_times": ["search by a learned potential (OrbMol-v2) plus a model of solvation, 3 runs (14 to 23 atoms): 152 to 1,438 s each on 16 vCPUs (AMD EPYC, Intel Xeon).", "convergence of saddles, with the descents to their ends, by B3LYP-D4 in C-PCM water, in PySCF, 5 runs (23 atoms): 559 to 1,030 s each on 8 vCPUs (AMD EPYC, Intel Xeon).", "relaxation of the lowest candidates by B3LYP-D4 in C-PCM water, in PySCF, 7 runs (14 to 23 atoms): 88 to 836 s each on 8 vCPUs (AMD EPYC, Intel Xeon).", "vibrations by B3LYP-D4 in C-PCM water, in PySCF, 10 runs (14 to 23 atoms): 172 to 920 s each on 16 vCPUs (AMD EPYC, Intel Xeon).", "def2-TZVPD single points in PySCF, in four functionals in SMD water, and in ωB97M-V also in C-PCM and a vacuum, 9 runs (23 atoms): 399 to 613 s each on 8 vCPUs (AMD EPYC, Intel Xeon).", "search by a learned potential (OrbMol-v2) plus a model of solvation, 2 runs (8 to 9 atoms): 161 to 208 s each on 4 vCPUs (AMD EPYC).", "relaxation of the lowest candidates by B3LYP-D4 in C-PCM water, in PySCF, 2 runs (8 to 9 atoms): 57 to 66 s each on 4 vCPUs (AMD EPYC).", "vibrations by B3LYP-D4 in C-PCM water, in PySCF, 2 runs (8 to 9 atoms): 62 to 79 s each on 4 vCPUs (AMD EPYC).", "def2-TZVPD single points in PySCF, in four functionals in SMD water, and in ωB97M-V also in C-PCM and a vacuum, 4 runs (8 to 15 atoms): 118 to 320 s each on 4 vCPUs (AMD EPYC, Intel Xeon)."]}